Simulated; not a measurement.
{"formula": "PbZrO3", "space_group": "Amm2", "property": "a calculation that gave no result", "of": {"calculation": "a search for hops in a learned potential", "settings": {"ion": "O", "by": "interstitial"}}, "method": {"name": "a search for hops in a learned potential, for the crystal as relaxed in r²SCAN", "program": "UPET 0.3.1, and the DFT code"}, "notes": ["The remaining notes are on the crystal's structure and ground state.", "A real form can lie above another if it is made at high pressure or temperature. DFT can also misrank two forms, as r²SCAN puts rutile above anatase, and hcp Co above bcc.", "The gap in r²SCAN is typically 20 to 30% too narrow, by our tests.", "With spin–orbit coupling a gap in r²SCAN is usually too narrow, so it needn't be nearer the real one than the gap without."], "caution": "The crystal's structure or ground state is in some doubt; see the notes after the results.", "structure": {"cell": {"a": 4.134, "b": 5.894, "c": 6.024}, "sites": [["Pb", "2a", 0, 0, 0], ["Zr", "2b", 0.5, 0, 0.4408], ["O", "2a", 0, 0, 0.389], ["O", "4e", 0.5, 0.2342, 0.1516]], "relaxed_in": "r²SCAN", "starting_structure": "a calculated one from the Materials Project"}, "ground_state": {"method": "r²SCAN", "program": "dft", "energy_above_hull_meV_per_atom": 41, "magnetic_order": "none"}, "notes_on_the_results": {"notes": ["No barrier is given for interstitial O, since the search in the learned potential failed to reach the saddle of a hop that may decide the barrier, and a second search, in PET-OMat, gave no sound path either. So DFT had no sound path to calculate. The search ran in the learned potential PET-MAD, in a supercell of 80 atoms that repeats every 11.8 Å, with the crystal's lattice held. The interstitial and its saddles were then relaxed again in a cell of 320 atoms (16.9 Å), whose energies are given. The potential has no notion of charge. In PET-MAD the perfect supercell is slightly unstable: relaxed from small random shifts, its atoms end up to 0.28 Å from their sites, and its energy falls by 5.6 meV per atom, or 0.45 eV in all. The hops are those of the distorted supercell, with one of each kind standing for the rest. The interstitial can rest in several forms. Form A is a pair of O atoms 1.44 Å apart that share one O2 site. Form B, which is 0.03 eV higher, is at (0.31, 0.27, 0.18), with 2 Zr at 2.20 to 2.31 Å and 1 O at 1.47 Å. Form C, which is 1.08 eV lower, is a pair of O atoms 2.24 Å apart that share one O1 site. Form D, which is 0.02 eV higher, is at (0.00, 0.08, 0.55), with 2 Zr at 2.21 to 2.27 Å and 1 O at 1.48 Å. Energies are counted from the interstitial's lowest form. The interstitial's lowest hop is one from form C to form A, in which 3 atoms move together, by 1.78, 1.35 and 0.77 Å, with its saddle at 1.08 eV. Of 38 candidate hops, 1 was followed to a saddle. As the potential relaxes them, without DFT, the hops that it followed to a saddle cross the crystal along a at 1.08 eV, which is at best an upper limit. That figure doesn't count as a value. Halfway along, and roughly relaxed by the potential in the smaller cell, one hop whose saddle wasn't reached lies at 0.21 eV. The search broke down there, so that is no result. Every barrier, place, length and energy here, but the perfect crystal's, comes from structures that the learned potential relaxed and DFT didn't. Fixed settings of the search for hops, unless a run says otherwise: BFGS relaxes the defect's forms to 0.015 eV/Å or for 150 steps, whichever comes first. Each hop is first relaxed halfway along, in up to 5 of the roomiest ways past the atoms in between. Only hops that may bear on a barrier, and a few more, get a band, by one of those ways. Another way gets one only if its middle lies below that band's top, so a lower way can be missed. A band starts with 5 to 9 images between its ends, and has springs of 1 eV/Å² and the improved tangent. FIRE moves it to 0.3 eV/Å or for 25 steps, and then, with its top image climbing and looser limits for the others, to 0.04 eV/Å or for 80 steps. A band that passes a resting place is split there. A top image that hasn't settled is then moved on its own, by BFGS. A hop is given up if its ends relax to other places, if over 0.12 eV/Å is left on its top image, or if an atom jumps over 2.2 Å between images. In a larger cell BFGS relaxes each form and saddle to 0.01 eV/Å or for 110 steps, with a saddle kept from moving along its band. Any band still running 120 minutes into the search is stopped, and so is any relaxation at 180 minutes. Within one search, any second potential only recalculates the energies, with no atom moved, and its figures aren't given here.", "The remaining notes are on the crystal's structure and ground state.", "Another structure of this formula, a measured one (COD 2003071) in space group Pbam, lies 8 meV per atom below the crystal."]}, "run_times": {"this_calculation": ["The learned potential PET-MAD, relaxations and nudged elastic bands for an interstitial's hops, then single points of the smaller cell in PET-OMat (81 atoms, at least 1 path, minima and saddles relaxed again with 321 atoms): 51 min on 16 vCPUs (Intel Xeon).", "The learned potential PET-OMat, relaxations and nudged elastic bands for an interstitial's hops, unfinished (81 atoms): 76 s on 16 vCPUs (Intel Xeon).", "Together these used 14 vCPU-hours."]}}